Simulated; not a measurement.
{"formula": "Cs3Rb3ZnF8", "space_group": "R-3m", "property": "band gap", "method": {"name": "HSE06, without phonons or spin–orbit coupling, but for the values that name the coupling", "program": "dft"}, "notes": ["Coordinates of k are in the reciprocal axes of the conventional cell."], "values": {"band_gap_eV": 5.89, "gap_type": "indirect", "valence_top_at": "zone-boundary point k = (0, 0.5, 1)", "conduction_bottom_at": "Γ", "least_direct_gap_eV": 5.99, "least_direct_gap_at": "Γ", "band_gap_with_spin_orbit_eV": 5.88}, "structure": {"cell": {"a": 7.873, "c": 20.001}, "sites": [["Cs", "9d", 0.5, 0, 0.5], ["Rb", "9e", 0.5, 0, 0], ["Zn", "3a", 0, 0, 0], ["F", "6c", 0, 0, 0.2568], ["F", "18h", 0.1264, 0.8736, 0.0594]], "relaxed_in": "r²SCAN", "starting_structure": "a calculated one from the Alexandria database"}, "ground_state": {"method": "r²SCAN", "program": "dft", "energy_above_hull_meV_per_atom": 55, "band_gap_eV": 4.53, "magnetic_order": "none"}, "notes_on_the_results": {"notes": ["The gap with spin–orbit coupling is HSE06's, less the 0.01 eV that the coupling takes from the gap in r²SCAN on this structure."], "on_the_method": {"known_error": "In our tests on ten ionic halides to which it gave 4 to 6 eV, HSE06 was 1.1 to 2.6 eV narrower than the measured band gap."}}, "run_times": {"this_property": ["HSE06 single point with band energies (15 atoms, 16 k-points, bands at 3 k-points): 25 s on 16 vCPUs (Intel Xeon).", "r²SCAN+SOC single point with band energies (15 atoms, 3×3×3 k-mesh, with a search for the band edges over many further k-points): 12 s on 16 vCPUs (Intel Xeon).", "Together these used 9.9 vCPU-minutes.", "Of these, the runs added for a study of the band edges with spin–orbit coupling (methods run: r²SCAN+SOC) used 3.2 vCPU-minutes.", "A calculation may also rest on runs that weren't added for it."]}}